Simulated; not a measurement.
{"formula": "EuYNi2Ge4", "space_group": "Amm2", "property": "orbital make-up of the electronic states", "method": {"name": "r²SCAN, with Löwdin's projections of the states", "program": "our DFT code", "known_error": "In our tests on 61 crystals, our DFT code and VASP agreed within 0.05 eV on a centre and 1 point on a share nine times in ten, but another choice of orbitals often changes a share by 10 to 60% of itself, and typically moves a centre by 0.1 eV, or by 0.3 for an early metal's d and 0.7 for a metal's p."}, "notes": ["Our DFT code projects the states on free atoms' orbitals, made orthogonal by Löwdin's method, and our own script averages over energy, so counts and shares are approximate.", "A shell's centre is the mean energy of the middle 80% of its filled states, over all its element's atoms, and its marks are the means around their 10% and 90% points. Its count includes its share of the bonds, so a formally empty shell has one too.", "Energies are from the Fermi level, and states are counted down to −12 eV, or −17 for Eu 5d, Y 4d, Ge 4s and Ge 4p. A shell may have gaps between its marks, so its centre is a mean and needn't be a level. Weight in a distant band can pull a mark far out, and the centre too.", "Densities of states are of both spins, and are converged to about 5%, except beside narrow peaks and in dips. Those at the Fermi level are averaged over about 0.1 eV, so beside a steep edge they take in its tail.", "The rest of the states lies in shells that aren't named, such as most elements' outer s, or in no orbital, as between the atoms. Most metals' empty p shells aren't projected on, so their neighbours' counts and shares take in part of that weight.", "The d shells of Eu and Y are wide enough to take in part of the neighbours' states, so their weight in the filled states and at the Fermi level can be too high.", "These states are calculated without spin–orbit coupling, which would split Eu 4f.", "The remaining notes are on the crystal's structure and ground state.", "r²SCAN puts Eu's filled 4f levels too high, which narrows the gap of a compound of divalent Eu or closes it, and its volume can be 5% too small. It also binds trivalent Eu too weakly, by about 0.6 eV for each Eu atom beyond its usual error, in our test against measurement.", "r²SCAN can choose the wrong magnetic order in a metal."], "structure": {"cell": {"a": 4.125, "b": 4.193, "c": 16.782}, "sites": [["Eu", "2a", 0, 0, 0], ["Y", "2b", 0.5, 0, 0.2177], ["Ni", "2a", 0, 0, 0.7867], ["Ni", "2b", 0.5, 0, 0.4254], ["Ge", "2a", 0, 0, 0.3566], ["Ge", "2a", 0, 0, 0.651], ["Ge", "2b", 0.5, 0, 0.5648], ["Ge", "2b", 0.5, 0, 0.8563]], "relaxed_in": "r²SCAN", "starting_structure": "a calculated one from the Open Quantum Materials Database"}, "values": {"filled_shells": {"Eu 5d": {"electrons_per_atom": 2.0, "centre_eV": -3.49, "lower_mark_eV": -9.7, "upper_mark_eV": -0.5}, "Eu 4f": {"electrons_per_atom": 6.7, "centre_eV": -0.42, "lower_mark_eV": -0.6, "upper_mark_eV": -0.3}, "Y 4d": {"electrons_per_atom": 2.1, "centre_eV": -2.74, "lower_mark_eV": -8.5, "upper_mark_eV": -0.5}, "Ni 3d": {"electrons_per_atom": 8.9, "centre_eV": -2.34, "lower_mark_eV": -3.7, "upper_mark_eV": -1.2}, "Ge 4s": {"electrons_per_atom": 1.3, "centre_eV": -9.08, "lower_mark_eV": -11.3, "upper_mark_eV": -4.5}, "Ge 4p": {"electrons_per_atom": 2.9, "centre_eV": -3.4, "lower_mark_eV": -7.3, "upper_mark_eV": -1.0}}, "states_at_the_fermi_level_per_eV_per_atom": 0.53, "mean_states_per_eV_per_atom_in_ranges_from_the_fermi_level": {"−1.5 to 0 eV": 1.09, "−0.3 to 0 eV": 0.76, "0 to 0.3 eV": 0.44, "0 to 1.5 eV": 0.34}, "shares_at_the_fermi_level_percent": {"Eu 4f": 26, "Ni 3d": 23, "Ge 4p": 23, "Y 4d": 11, "Eu 5d": 8, "Ge 4s": 5, "the rest": 4}, "states_at_the_fermi_level_per_eV_per_atom_of_its_element": {"Eu 5d": 0.35, "Eu 4f": 1.08, "Y 4d": 0.46, "Ni 3d": 0.49, "Ge 4s": 0.053, "Ge 4p": 0.24}}, "ground_state": {"method": "r²SCAN", "program": "our DFT code", "energy_above_hull_meV_per_atom": 0, "magnetic_order": "antiferromagnetic"}, "notes_on_the_results": {"notes": ["Within 1.5 eV of the Fermi level the density of states, per eV and atom and averaged over about 0.1 eV, is highest (3.00) at −0.40 eV. It stays above half of that from −0.58 to −0.28 eV. Within 1.5 eV of the Fermi level it is lowest (0.24) at +1.10 eV."]}, "run_times": {"this_property": ["Our DFT code, r²SCAN single point with density of states (16 atoms, 180 k-points, 1,152-point k-mesh for the density of states, spin-polarised): 11 min on 16 vCPUs (Intel Xeon)."]}}